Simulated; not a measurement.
{"formula": "Ag2Pt(NH3)4(C2O4)2", "space_group": "P2_1/c", "property": "relaxed structure and formation energy", "method": {"name": "r²SCAN+rVV10", "program": "dft", "known_error": "On molecular and organic crystals with hydrogen in our tests, none with a Hubbard U, it put 14 formation energies 0.1 eV per atom below their measured enthalpies, and made volumes 5% too small, on average. Its competing phases and elements may have used any of our builds. Put on one zero, their energies agreed within 0.13 meV per atom in nine of ten, but about one magnetic run in fifty ended in another state."}, "notes": ["The values with spin–orbit coupling rest on a further run, with no atom moved. All the others leave it out.", "The hull is built from a list of measured and predicted phases of these elements, in the same method. Most of those were relaxed by a learned potential and then loosely by DFT, which in a few left the potential's cell as it was.", "In our tests the cohesive energies of 22 transition metals missed by 0.4 eV per atom on average, and a compound carries its elements' errors in proportion.", "The formation energy leaves out zero-point energy, which matters with so much hydrogen, and in our tests those of compounds rich in N–H bonds lay 0.06 to 0.19 eV per atom below their measured enthalpies.", "The cohesive energy is relative to free atoms, and not to free molecules.", "A label such as C1 counts that element's sites, in the structure's order.", "Our list of phases has no other structure of this formula, so none was compared.", "r²SCAN+rVV10 puts Cu's and Ag's filled d levels too high, so such a compound's gap is typically 0.6 to 1.1 eV too narrow, and can close.", "With spin–orbit coupling a gap in r²SCAN+rVV10 is usually too narrow, so it needn't be nearer the real one than the gap without."], "caution": "Some of these results are doubtful; see the notes after them.", "values": {"formation_energy_eV_per_atom": -0.663, "energy_above_hull_meV_per_atom": 149, "cohesive_energy_eV_per_atom": 4.32, "band_gap_eV": 1.62, "gap_is_direct": true, "least_direct_gap_eV": 1.62, "density_g_per_cm3": 3.57, "volume_Å3_per_atom": 9.82, "magnetic_order": "none", "formation_energy_with_spin_orbit_eV_per_atom": -0.661, "band_gap_with_spin_orbit_eV": 1.46, "least_direct_gap_with_spin_orbit_eV": 1.46, "dimensions_of_bonding": 0, "is_polar": false, "nearest_neighbours_Å": {"N–H": 1.01, "C–O": 1.23, "Pt–O": 2.01, "Ag–N": 2.12}, "neighbours": {"Ag": "2 N at 2.12 Å (175° apart) and 1 O at 2.84 Å [AgN₂O, flat, with angles of 86, 95 and 175°; 1 more O at 3.02 Å]", "Pt": "4 O at 2.01 Å [PtO₄ square, angles 82 to 98°]", "C1 and C2": "2 O at 1.23 to 1.30 Å (124° apart) and 1 C at 1.54 Å", "O1 and O4": "1 C at 1.23 Å", "O2": "1 C at 1.29 Å, 1 Pt at 2.01 Å (C–O–Pt 114°) and 1 Ag at 2.84 Å", "O3": "1 C at 1.30 Å and 1 Pt at 2.01 Å (C–O–Pt 114°)", "N1 and N2": "3 H at 1.01 to 1.02 Å and 1 Ag at 2.12 Å", "H1": "1 N at 1.01 Å, facing 1 O at 2.50 Å (N–H···O 110°)", "H2 and H6": "1 N at 1.02 Å, facing 1 O at 1.88 to 1.95 Å (N–H···O 158 to 179°)", "H3, H4 and H5": "1 N at 1.02 Å, facing 1 O at 2.03 to 2.17 Å (N–H···O 139 to 169°)"}, "shortest_distances_of_other_pairs_Å": {"Ag–Ag": 3.42, "Pt–Pt": 3.42}, "lowest_mixture_of_other_formulas": [{"formula": "NH4HCO3", "space_group": "Pccn", "share_of_atoms": 0.645, "formation_energy_eV_per_atom": -0.965, "structure_is_from": "the Materials Project"}, {"formula": "C3H3O3N3", "space_group": "C2/c", "share_of_atoms": 0.258, "formation_energy_eV_per_atom": -0.711, "structure_is_from": "the Materials Project"}, {"formula": "PtAg2", "space_group": "P-3m1", "share_of_atoms": 0.097, "formation_energy_eV_per_atom": -0.057, "structure_is_from": "Alexandria"}], "energy_above_that_mixture_meV_per_atom": 149}, "measured": ["Measured at 120 K: a = 3.586 Å, b = 9.014 Å, c = 20.238 Å and β = 99.92° (Wu and Chen, Acta Crystallographica E, 2006; COD 2208985). The relaxed volume is 5.5% smaller. In the measured cell, the relaxed fractional coordinates put every atom but H within 0.08 Å of its measured place, and every H within 0.36 Å. A measured place of H is often rough, above all where it was found with X-rays, which hardly see H and put it too near the atom that it is bonded to.", "Measured: volume 10.39 Å³/atom (120 K, diffraction)."], "structure": {"cell": {"a": 3.416, "b": 8.911, "c": 20.417, "beta": 101.66}, "sites": [["Ag", "4e", 0.4902, 0.2392, 0.165], ["Pt", "2a", 0, 0, 0], ["C", "4e", 0.0196, 0.7439, 0.5868], ["C", "4e", 0.0567, 0.104, 0.8732], ["O", "4e", 0.0219, 0.6302, 0.111], ["O", "4e", 0.0471, 0.5222, 0.4038], ["O", "4e", 0.089, 0.716, 0.528], ["O", "4e", 0.1151, 0.1161, 0.816], ["N", "4e", 0.4259, 0.1271, 0.2538], ["N", "4e", 0.4809, 0.633, 0.9217], ["H", "4e", 0.2469, 0.0948, 0.5551], ["H", "4e", 0.28, 0.1964, 0.2808], ["H", "4e", 0.2591, 0.033, 0.2405], ["H", "4e", 0.3723, 0.6952, 0.9559], ["H", "4e", 0.3164, 0.5968, 0.2148], ["H", "4e", 0.3061, 0.5401, 0.9097]], "relaxed_in": "r²SCAN+rVV10", "before_relaxation": {"source": "a measured one from the Crystallography Open Database", "space_group": "P2_1/c", "cell": {"a": 3.586, "b": 9.014, "c": 20.238, "beta": 99.92}, "sites": [["Ag", "4e", 0.4955, 0.2335, 0.1641], ["Pt", "2a", 0, 0, 0], ["C", "4e", 0.0142, 0.7426, 0.5859], ["C", "4e", 0.0553, 0.1057, 0.8721], ["O", "4e", 0.0199, 0.6328, 0.1106], ["O", "4e", 0.0547, 0.5208, 0.4029], ["O", "4e", 0.0728, 0.715, 0.5255], ["O", "4e", 0.1055, 0.1198, 0.8145], ["N", "4e", 0.4371, 0.1208, 0.2536], ["N", "4e", 0.4851, 0.6307, 0.9208], ["H", "4e", 0.2789, 0.1236, 0.5542], ["H", "4e", 0.3025, 0.1781, 0.2781], ["H", "4e", 0.3132, 0.0335, 0.2432], ["H", "4e", 0.3248, 0.6715, 0.9461], ["H", "4e", 0.3297, 0.6023, 0.2221], ["H", "4e", 0.4011, 0.5386, 0.907]]}}, "notes_on_the_results": {"notes": ["DFT reaches this structure both by itself and after a learned potential has taken the relaxation's first steps. No distortion of lower symmetry was looked for, except any that an order of spins or orbitals brings, so the crystal may be unstable against one.", "Its volume ends 6% smaller than in the measured structure from which it began. The calculation leaves out thermal and zero-point expansion.", "Through its 1 O and 2 N, Ag shares a corner with 1 Pt. Through its 4 O, Pt shares corners with 2 Ag. That count leaves out C.", "The strongest bonds, judged by their lengths, form separate PtC₄O₈ and AgN₂H₆ groups, and the shortest contact between those is O–H at 1.88 Å. Between atoms other than H it is Ag–O at 2.84 Å.", "The formation energy is relative to fcc Ag, fcc Pt, graphite, O₂ molecules, N₂ molecules and H₂ molecules.", "The relaxed crystal is itself among the listed phases, and the Materials Project or the COD lists a sample in its space group.", "No moments survive from a start with parallel spins.", "The band gap is direct, at the zone-boundary point k = (0.5, 0, −1). The valence bands are as high at the zone-boundary point k = (0.5, 0.5, −1), to within 0.01 eV. Here k is in the reciprocal axes of the conventional cell.", "Its band edges weren't searched for again with spin–orbit coupling, so its gap with that may be too wide."]}, "run_times": {"relaxation_and_ground_state": ["The learned potential PET-MAD, first guess at the structure, which DFT may not use (62 atoms): 22 s on 4 vCPUs (Intel Xeon).", "r²SCAN+rVV10 single point, 3 runs (62 atoms): from 15 s to 44 s (both of those: 16 k-points, spin-polarised) on 16 vCPUs (Intel Xeon), summing to 74 s.", "r²SCAN+rVV10 relaxation, 4 runs (62 atoms): from 23 s (12 k-points, 9 steps) to 1.9 min (16 k-points, 13 steps) on 16 vCPUs (Intel Xeon), summing to 3.5 min.", "r²SCAN+rVV10 single point with band energies, 2 runs (62 atoms, 16 k-points): 34 s (bands at 26 k-points) and 42 s (bands at 50 k-points) on 16 vCPUs (Intel Xeon).", "r²SCAN+rVV10+SOC single point with band energies (62 atoms, 12 k-points, bands at 14 k-points): 57 s on 16 vCPUs (Intel Xeon).", "Together these used 1.9 vCPU-hours."]}}